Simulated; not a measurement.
{"formula": "Y6Pt5Cu", "space_group": "Immm", "property": "optical response and colour of a metal", "method": {"name": "r²SCAN", "program": "dft", "known_error": "In our tests on 21 metals, its reflectance near 633 nm missed the measured one by 4 percentage points in the median, but by 19 to 28 in copper, TiN and AuAl₂, and in an earlier test by 38 in VN."}, "notes": ["The spectrum is that of independent particles, without local fields or spin–orbit coupling. The free electrons' damping isn't calculated, but taken as 0.1 eV. The transitions between bands are smeared by 0.1 eV, and their lifetimes, which would smooth peaks and dips, are left out.", "A reflectance is a flat surface's at normal incidence, and the colour is that of its mirror reflection in daylight. They and ε are means over polarisations. The film is free-standing and has that mean ε, and the sunlight is AM1.5G. The sphere is far smaller than the wavelength, and a value for a range is a mean over photon energy. The dip is the lowest clear local minimum from 390 to 750 nm, and its place is only rough.", "The lowest plasmon is taken as the first energy at which ε₁ rises through zero with an ε₂ under 2, or under 5 if that zero is sharp. The strongest peak of energy loss can lie far higher. Over 8 eV ε₁ often grazes zero, so the plasmon can be many eV wide, and another zero could have counted. Its energy hasn't been tested against measurement."], "structure": {"cell": {"a": 4.905, "b": 6.966, "c": 14.805}, "sites": [["Y", "4g", 0, 0.2469, 0], ["Y", "8l", 0, 0.2515, 0.3331], ["Pt", "2b", 0, 0.5, 0.5], ["Pt", "4i", 0, 0, 0.1717], ["Pt", "4j", 0.5, 0, 0.3403], ["Cu", "2c", 0.5, 0.5, 0]], "relaxed_in": "r²SCAN", "starting_structure": "a calculated one from the Alexandria database"}, "values": {"unscreened_plasma_energy_of_free_electrons_eV": 5.27, "least_unscreened_plasma_energy_over_polarisations_eV": 4.8, "polarisation_of_plasmon_and_onset": "along a", "lowest_plasmon_eV": 10.93, "interband_onset_eV": null, "reflectance_percent": {"450 nm": 32, "550 nm": 44, "633 nm": 51, "650 nm": 52}, "permittivity_at_633_nm": {"ε1": -3.6, "ε2": 9.1}, "dip_in_reflectance": {"wavelength_nm": 410, "reflectance_percent": 27}, "interband_ε2": {"0.5 eV": 62, "0.75 eV": 20, "1 eV": 9.9, "1.25 eV": 7.3, "1.5 eV": 7.7, "2 eV": 8.6, "3 eV": 5.6, "5 eV": 13}, "plasmonic_quality_−ε1/ε2_at_633_nm": 0.4, "colour_CIELAB": {"L*": 73, "a*": 1, "b*": 15, "C*": 15}, "sunlight_absorbed_by_an_opaque_piece_percent": 39, "daylight_through_a_10_nm_film_percent": 46, "width_of_hyperbolic_range_eV": 0.0, "absorption_of_a_small_sphere_in_water_um2_per_um3": {"400 to 700 nm": 28, "700 to 1350 nm": 8.3}, "mean_interband_ε2_from_800_to_2500_nm": 16}, "ground_state": {"method": "r²SCAN", "program": "dft", "energy_above_hull_meV_per_atom": 70, "magnetic_order": "none"}, "notes_on_the_results": {"notes": ["The free electrons' plasma energy is 5.27 eV (5.6 along a, 5.4 along b and 4.8 along c). The plasmon is given for light polarised along a, where the crystal conducts best. That polarisation's ε₁ first rises through zero at 2.63 eV, but with an ε₂ of 7.0 that is too damped to count as a plasmon. The lowest zero that is sharp, or has little loss, is the plasmon at 10.93 eV.", "Up to 8 eV, the mean ε₂ of the transitions between bands has local peaks of 9.0 at 1.8 eV and 13 at 5.0 eV. For light polarised along a, the ε₂ of the transitions between bands is already over 1 at 0.3 eV, the lowest energy that is looked at, so no onset is given. A clear window, in which it stays under 1 just above the plasmon, is looked for only where the plasmon lies under 5 eV.", "Between 0.5 and 5 eV, a small sphere of it in water absorbs with its most prominent peak at 2.64 eV, where its cross-section for each volume is 33 μm² per μm³ and ε is 0.12 + 6.1i. The sphere's plasmon needs ε₁ near −3.5 and a small ε₂."]}, "run_times": {"this_property": ["r²SCAN single point with independent-particle optics (12 atoms, 243 k-points, 217 bands, k·p interpolation between the k-points): 5.2 min on 4 vCPUs (Intel Xeon)."]}}